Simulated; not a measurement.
{"formula": "Cs3As2Cl9", "space_group": "P-3m1", "property": "relaxed structure and formation energy", "method": {"name": "r²SCAN+rVV10", "program": "dft"}, "notes": ["A learned potential took the relaxation's first steps, and DFT finished it. No distortion of lower symmetry was looked for, except any that an order of spins or orbitals brings, so the crystal may be unstable against one.", "The hull is built from a list of measured and predicted phases of these elements, in the same method. Most of those were relaxed by a learned potential and then loosely by DFT, which in a few left the potential's cell as it was.", "A label such as Cs1 counts that element's sites, in the structure's order.", "The formation energy is relative to bcc Cs, grey As and Cl₂ molecules.", "The gap of a halide in r²SCAN+rVV10 is typically 25 to 35% too narrow, by our tests."], "structure": {"cell": {"a": 7.312, "c": 8.916}, "sites": [["Cs", "1a", 0, 0, 0], ["Cs", "2d", "1/3", "2/3", 0.3238], ["As", "2d", "1/3", "2/3", 0.8123], ["Cl", "3e", 0.5, 0, 0], ["Cl", "6i", 0.1782, 0.8218, 0.6696]], "relaxed_in": "r²SCAN+rVV10", "before_relaxation": {"source": "a calculated one, made by putting other elements into a structure from the Materials Project or the Crystallography Open Database and relaxing it with the learned potential PET-OMat", "space_group": "P-3m1", "cell": {"a": 7.592, "c": 9.249}, "sites": [["Cs", "1a", 0, 0, 0], ["Cs", "2d", "1/3", "2/3", 0.3188], ["As", "2d", "1/3", "2/3", 0.8199], ["Cl", "3e", 0.5, 0, 0], ["Cl", "6i", 0.1837, 0.8163, 0.6796]]}}, "values": {"formation_energy_eV_per_atom": -1.607, "energy_above_hull_meV_per_atom": 0, "cohesive_energy_eV_per_atom": 3.05, "band_gap_eV": 2.65, "gap_is_direct": true, "least_direct_gap_eV": 2.65, "density_g_per_cm3": 3.49, "volume_Å3_per_atom": 29.49, "magnetic_order": "none", "dimensions_of_bonding": 3, "is_polar": false, "nearest_neighbours_Å": {"As–Cl": 2.34, "Cs–Cl": 3.58}, "neighbours": {"Cs1": "12 Cl (6 at 3.66 and 6 at 3.71 Å) [CsCl₁₂ cuboctahedron]", "Cs2": "12 Cl (3 at 3.58 and 9 at 3.66 Å) [CsCl₁₂ cuboctahedron]", "As": "6 Cl (3 at 2.34 and 3 at 2.69 Å)", "Cl1": "2 As at 2.69 Å (180° apart) and 4 Cs (2 at 3.58 and 2 at 3.66 Å)", "Cl2": "1 As at 2.34 Å and 4 Cs (3 at 3.66 and 1 at 3.71 Å)"}, "lowest_mixture_of_other_formulas": [{"formula": "Cs2AsCl5", "space_group": "I4mm", "share_of_atoms": 0.857, "formation_energy_eV_per_atom": -1.662, "structure_is_from": "Alexandria"}, {"formula": "AsCl3", "space_group": "P2_12_12_1", "share_of_atoms": 0.143, "formation_energy_eV_per_atom": -0.905, "structure_is_from": "the Materials Project"}], "energy_above_that_mixture_meV_per_atom": -53}, "notes_on_the_results": {"notes": ["Through its 6 Cl, As shares corners with 3 As (As–Cl–As 180°). That count leaves out Cs.", "No other structure of this formula was found to lie lower.", "The relaxed crystal is itself among the listed phases, one built by analogy with a form of Cs₃Bi₂Cl₉.", "No moments survive from a start with parallel spins.", "The band gap is direct, at Γ."], "on_the_method": {"known_error": "On compounds with a large volume per atom in our tests, it missed measured formation enthalpies by 0.06 eV per atom and volumes by 1.7% on average. Its competing phases and elements may have used any of our builds. Put on one zero, their energies agreed within 0.13 meV per atom in nine of ten, but about one magnetic run in fifty ended in another state."}}, "run_times": {"relaxation_and_ground_state": ["r²SCAN+rVV10 single point, 2 runs (14 atoms): 10 s (18 k-points, spin-polarised) and 13 s (5×5×5 k-mesh) on 4 vCPUs.", "r²SCAN+rVV10 relaxation (14 atoms, 18 k-points, 7 steps): 10 s on 4 vCPUs (Intel Xeon 6975P-C).", "r²SCAN+rVV10 single point with band energies (14 atoms, 36 k-points, bands at 24 k-points): 6 s on 16 vCPUs (Intel Xeon).", "r²SCAN+rVV10 single point with band energies (14 atoms, 36 k-points, bands at 14 k-points): 3 s on one H100 GPU.", "r²SCAN+rVV10 single point with band energies (14 atoms, 36 k-points, bands at 11 k-points): 10 s on 4 vCPUs (Intel Xeon Platinum 8488C).", "Together these used 4.5 vCPU-minutes and 3 s of an H100."]}}